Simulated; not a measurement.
{"formula": "W11MoO36", "space_group": "Pmmm", "property": "surface energy and band edges", "of": {"face": "(0 1 1)", "terminations": ["O, with O at 0.89 Å, MoO at 1.01 Å and O at 1.77 Å beneath it as cut", "O, with O at 0.89 Å, W2O4 at 1.01 Å and O at 1.77 Å beneath it as cut"]}, "method": {"name": "r²SCAN on a slab", "program": "dft"}, "notes": ["The cut isn't flat, but goes round some atoms.", "The cut breaks 5.9 W–O (1.90 Å) and 2.0 Mo–O (1.90 Å) bonds per nm², for the two new faces together.", "The slab's two sides differ, so its energy and stress are their means, and any pair of numbers is in the order of the terminations.", "The slab is bare and stoichiometric. A learned potential (PET-OMat) chose its cut.", "The values leave out spin–orbit coupling."], "caution": "Some of these results are doubtful; see the notes after them.", "structure": {"cell": {"a": 3.796, "b": 7.382, "c": 25.565}, "sites": [["W", "1a", 0, 0, 0], ["W", "2r", 0, 0.5, 0.2501], ["W", "4u", 0, 0.2501, 0.3751], ["W", "4u", 0, 0.25, 0.125], ["Mo", "1c", 0, 0, 0.5], ["O", "1b", 0.5, 0, 0], ["O", "1d", 0.5, 0, 0.5], ["O", "2q", 0, 0, 0.1429], ["O", "2q", 0, 0, 0.3572], ["O", "2r", 0, 0.5, 0.1071], ["O", "2r", 0, 0.5, 0.3931], ["O", "2t", 0.5, 0.5, 0.2501], ["O", "4u", 0, 0.1779, 0.4464], ["O", "4u", 0, 0.1787, 0.0536], ["O", "4u", 0, 0.3214, 0.1965], ["O", "4u", 0, 0.3212, 0.3036], ["O", "4v", 0.5, 0.2501, 0.3752], ["O", "4v", 0.5, 0.25, 0.125]], "relaxed_in": "r²SCAN", "starting_structure": "a calculated one from the Materials Project", "slab": {"atoms": 144, "thickness_A": 21.3, "surface_cell": {"a": 3.8, "b": 26.61, "gamma": 90.0}}}, "values": {"mean_surface_energy_J_per_m2": null, "ionisation_energy_eV": null, "electron_affinity_eV": null}, "ground_state": {"method": "r²SCAN", "program": "dft", "energy_above_hull_meV_per_atom": 53, "magnetic_order": "none"}, "notes_on_the_results": {"notes": ["As cut, the slab has an electric field inside, from a polar cut or from charge that passes between its sides, and it wasn't relaxed. Another termination of this face needn't have one. Such a field tilts a slab's levels, and makes its energy depend on its thickness. So its figures are unreliable, and none is given as a value.", "The remaining notes are on the crystal's structure and ground state.", "At its size, the gap in r²SCAN is typically 20 to 40% too narrow, by our tests, and can be under half the real one."], "on_the_method": {"known_error": "None applies, since it gives no value."}}, "run_times": {"this_property": ["The learned potential PET-OMat, first guess at the structure, which DFT may not use (48 atoms): 11 s on 4 vCPUs (Intel Xeon).", "The learned potential PET-OMat, screening and relaxations of candidate slabs, 6 runs: from 7 s (at most 128 atoms) to 20 min (at most 200 atoms, 9 faces) on 16 vCPUs (AMD EPYC), summing to 46 min.", "r²SCAN single point, 15 runs: from 30 s (96 atoms, 16 k-points, cell with vacuum) to 11 min (48 atoms, 540 k-points) on 16 vCPUs, summing to 46 min.", "r²SCAN single point (240 atoms, 30 k-points, cell with vacuum): 19 min on 32 vCPUs (Intel Xeon).", "r²SCAN relaxation in a fixed cell, 5 runs (cell with vacuum): from 51 s (96 atoms, 6 k-points, 8 steps) to 20 min (144 atoms, 20 k-points, 17 steps) on 16 vCPUs, summing to 29 min.", "r²SCAN single point with band energies, 4 runs: from 7 s (48 atoms, 30 k-points, bands at 1 k-point) to 3.4 min (144 atoms, 30 k-points, bands at 15 k-points, cell with vacuum) on 16 vCPUs (AMD EPYC), summing to 6.7 min.", "HSE06 single point with band energies (48 atoms, 18 k-points, bands at 5 k-points): 55 s on 32 vCPUs (AMD EPYC).", "HSE06 single point (96 atoms, 9 k-points, cell with vacuum): 8.2 min on 16 vCPUs (Intel Xeon).", "Together these used 47 vCPU-hours.", "These runs were for 4 cuts of its faces together."]}}